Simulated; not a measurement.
{"formula": "La4Cu3Ge", "space_group": "Pmm2", "property": "electric field gradients and quadrupole couplings", "method": {"name": "r²SCAN", "program": "dft", "known_error": "In our tests on 74 crystals, none a known magnet or with a U, 83 quadrupole couplings lay typically 10% from the measured ones, but small ones can be far off, and in four salts with nearly degenerate d orbitals Fe's Mössbauer splittings were mostly 1.6 to 3 times too large."}, "notes": ["The gradients are for atoms at rest. Vzz is the tensor's principal value of largest size. A coupling is the size of eQVzz/h, for the isotope's tabulated quadrupole moment Q (Stone, IAEA, INDC(NDS)-0833, 2021). A site's number counts its element's sites in the structure's order.", "The gradients are those of the magnetic state, whose order, uneven filling of the orbitals or slight distortion can give a site a gradient or an asymmetry that the structure's symmetry forbids. Where it makes a site's atoms differ, the largest is given. An NQR line leaves out the hyperfine field of that order, which would split it."], "caution": "Some of these results are doubtful; see the notes after them.", "structure": {"cell": {"a": 4.204, "b": 4.376, "c": 11.174}, "sites": [["La", "1a", 0, 0, 0], ["La", "1b", 0, 0.5, 0.2898], ["La", "1c", 0.5, 0, 0.5061], ["La", "1d", 0.5, 0.5, 0.7866], ["Cu", "1a", 0, 0, 0.7042], ["Cu", "1b", 0, 0.5, 0.5883], ["Cu", "1c", 0.5, 0, 0.207], ["Ge", "1d", 0.5, 0.5, 0.076]], "relaxed_in": "r²SCAN", "starting_structure": "a calculated one from the Alexandria database"}, "values": {"sites": {"La1": {"Vzz_1e21_V_per_m2": 14.3, "asymmetry": 0.04, "isotope": "139La", "quadrupole_coupling_size_MHz": 71.3, "highest_NQR_line_MHz": 15.3}, "La2": {"Vzz_1e21_V_per_m2": -2.1, "asymmetry": 0.4, "isotope": "139La", "quadrupole_coupling_size_MHz": 10.5, "highest_NQR_line_MHz": 2.21}, "La3": {"Vzz_1e21_V_per_m2": 5.04, "asymmetry": 0.31, "isotope": "139La", "quadrupole_coupling_size_MHz": 25.1, "highest_NQR_line_MHz": 5.33}, "La4": {"Vzz_1e21_V_per_m2": 0.68, "asymmetry": 0.85, "isotope": "139La", "quadrupole_coupling_size_MHz": 3.39, "highest_NQR_line_MHz": 0.67}, "Cu1": {"Vzz_1e21_V_per_m2": -4.58, "asymmetry": 0.86, "Vzz_axis": "along b", "isotope": "63Cu", "quadrupole_coupling_size_MHz": 24.4, "highest_NQR_line_MHz": 13.6}, "Cu2": {"Vzz_1e21_V_per_m2": -4.91, "asymmetry": 0.55, "Vzz_axis": "along b", "isotope": "63Cu", "quadrupole_coupling_size_MHz": 26.1, "highest_NQR_line_MHz": 13.7}, "Cu3": {"Vzz_1e21_V_per_m2": 5.51, "asymmetry": 0.28, "Vzz_axis": "along a", "isotope": "63Cu", "quadrupole_coupling_size_MHz": 29.3, "highest_NQR_line_MHz": 14.8}, "Ge": {"Vzz_1e21_V_per_m2": -4.05, "asymmetry": 0.78, "isotope": "73Ge", "quadrupole_coupling_size_MHz": 19.2, "highest_NQR_line_MHz": 3.04}}}, "ground_state": {"method": "r²SCAN", "program": "dft", "energy_above_hull_meV_per_atom": 58, "magnetic_order": "antiferromagnetic", "kind_of_order_is_decided_in_this_method": false}, "notes_on_the_results": {"notes": ["By Löwdin's projections, Cu1's d orbitals hold 9.71 electrons, and dxy + dx²−y² − (dxz + dyz)/2 − dz² is −0.01, with z along the axis of Vzz; Cu2's d orbitals hold 9.71 electrons, and dxy + dx²−y² − (dxz + dyz)/2 − dz² is 0.00, with z along the axis of Vzz; Cu3's d orbitals hold 9.69 electrons, and dxy + dx²−y² − (dxz + dyz)/2 − dz² is 0.00, with z along the axis of Vzz. These counts move charge from anions to cations, so they compare only between sites with like neighbours, and to about 0.03 electron. A positive imbalance makes Vzz more positive, but uneven p orbitals, which aren't counted, often outweigh it.", "At La1, La2, La3, La4 and Ge, a coarser mesh of k-points may change the gradient by up to a quarter, or by 0.04 × 10²¹ V/m² where it is small.", "Where the asymmetry is near 1, Vzz's sign and axis say little.", "The remaining notes are on the crystal's structure and ground state.", "The magnetic order is undecided, since the lowest states are too close to rank with confidence. DFT often gives a metal weak moments that the real one lacks, so this one's may not be real."]}, "run_times": {"this_property": ["r²SCAN single point with electric field gradients, 2 runs (16 atoms, spin-polarised): 5.2 min (252 k-points) and 8.1 min (440 k-points) on 16 vCPUs (AMD EPYC).", "r²SCAN single point (16 atoms, 252 k-points, spin-polarised): 5.7 min on 16 vCPUs (AMD EPYC).", "Together these used 5.0 vCPU-hours."]}}